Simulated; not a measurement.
{"material": "Ti3B4", "structure_type": "space group Immm", "space_group": "Immm (71)", "method": "Plane-wave PAW DFT, on a perfect, fully ordered crystal. r²SCAN, PBEsol and RPBE each relaxed it at 0 K within its space group, and searched its primitive cell for a lower electronic or magnetic state. Each keeps its own lattice. The main method is r²SCAN, whose lattice and moments any further method takes, with no such search. Spin–orbit coupling is left out unless it's named. The linearised Boltzmann equation was solved with harmonic phonons and their couplings from density-functional perturbation theory. It leaves out thermal expansion, anharmonicity, defects, and scattering by other electrons or by spins. A mean resistivity is that of the mean conductivity. A mean free path is the Fermi surface's ρλ over the resistivity, unless it's weighted by the current.", "lab_check": "This method missed its lab check. At room temperature the main method differed from the measured phonon-limited resistivities of 10 compounds by a factor of 1.6 on average (7 too low). Studies of one compound can differ by 70%. It differed from 16 less certain values, most of which include defects' resistance, by a factor of 1.9 on average (15 too low).", "conventional_cell_by_method": {"r²SCAN": {"a_A": 3.033, "b_A": 3.2565, "c_A": 13.7196}, "PBEsol": {"a_A": 3.0218, "b_A": 3.2272, "c_A": 13.6494}, "RPBE": {"a_A": 3.0571, "b_A": 3.2846, "c_A": 13.8294}}, "primitive_cell_in_r²SCAN": {"vectors_A": [[-1.5165, 1.6282, 6.8598], [1.5165, -1.6282, 6.8598], [1.5165, 1.6282, -6.8598]], "fractional_sites": [["Ti", 0.0, 0.0, 0.0], ["Ti", 0.1852, 0.6852, 0.5], ["Ti", 0.8148, 0.3148, 0.5], ["B", 0.4357, 0.4357, 0.0], ["B", 0.5643, 0.5643, 0.0], ["B", 0.3682, 0.8682, 0.5], ["B", 0.6318, 0.1318, 0.5]]}, "by_method": {"r²SCAN": {"resistivity_uohm_cm": {"295 K": {"along a": 8.24, "along b": 16.6, "along c": 18.6, "mean": 12.8}, "373 K": {"along a": 11.7, "along b": 23.8, "along c": 26.4, "mean": 18.1}, "673 K": {"along a": 24.2, "along b": 49.8, "along c": 53.4, "mean": 37.5}}, "at_295_K": {"mean_free_path_nm": {"along a": 10.4, "along b": 11.7, "along c": 11.4}, "current_weighted_mean_free_path_nm": {"along a": 11.9, "along b": 12.8, "along c": 12.2}}, "on_the_0_K_Fermi_surface": {"electron_phonon_coupling": 0.226, "transport_coupling": {"along a": 0.265, "along b": 0.248, "along c": 0.231}, "log_mean_phonon_meV": 45.2, "squared_plasma_energy_eV2": {"along a": 27.3, "along b": 12.2, "along c": 10.2}}}, "PBEsol": {"resistivity_uohm_cm": {"295 K": {"along a": 7.99, "along b": 15.7, "along c": 18.0, "mean": 12.3}, "373 K": {"along a": 11.3, "along b": 22.5, "along c": 25.6, "mean": 17.5}, "673 K": {"along a": 23.6, "along b": 47.2, "along c": 52.0, "mean": 36.3}}, "at_295_K": {"mean_free_path_nm": {"along a": 10.6, "along b": 11.9, "along c": 11.5}, "current_weighted_mean_free_path_nm": {"along a": 12.1, "along b": 12.9, "along c": 12.4}}, "on_the_0_K_Fermi_surface": {"electron_phonon_coupling": 0.208, "transport_coupling": {"along a": 0.242, "along b": 0.229, "along c": 0.215}, "log_mean_phonon_meV": 45.2, "squared_plasma_energy_eV2": {"along a": 25.8, "along b": 12.0, "along c": 9.87}}}, "RPBE": {"resistivity_uohm_cm": {"295 K": {"along a": 8.84, "along b": 17.8, "along c": 19.9, "mean": 13.7}, "373 K": {"along a": 12.4, "along b": 25.3, "along c": 27.9, "mean": 19.3}, "673 K": {"along a": 25.6, "along b": 52.2, "along c": 56.0, "mean": 39.5}}, "at_295_K": {"mean_free_path_nm": {"along a": 9.88, "along b": 10.9, "along c": 10.7}, "current_weighted_mean_free_path_nm": {"along a": 11.2, "along b": 11.9, "along c": 11.5}}, "on_the_0_K_Fermi_surface": {"electron_phonon_coupling": 0.216, "transport_coupling": {"along a": 0.25, "along b": 0.237, "along c": 0.222}, "log_mean_phonon_meV": 43.6, "squared_plasma_energy_eV2": {"along a": 24.5, "along b": 11.1, "along c": 9.32}}}}, "mean_resistivity_at_295_K": {"range_across_methods_as_percent_of_their_mean": 11.0, "over_copper's_in_the_same_functional": {"r²SCAN": 7.69, "PBEsol": 7.58, "RPBE": 7.32}}, "convergence_in_r²SCAN_at_295_K": {"meshes": {"electrons": [25, 25, 25], "phonons": [5, 5, 5], "scattering": [20, 20, 20]}, "compared_with": "only a scattering mesh of half the divisions", "largest_change_of_the_resistivity_along_an_axis_percent": -0.1}, "run_times": ["r²SCAN relaxation of the crystal, with a search for lower electronic states, in the DFT code (7 atoms): 1,448 s on 32 vCPUs (Intel Xeon).", "relaxation of the crystal, with no result as it ran out of memory, 2 runs: 346 to 873 s each on 32 vCPUs (AMD EPYC, Intel Xeon).", "PBEsol relaxation of the crystal, with a search for lower electronic states, in the DFT code (7 atoms): 64 s on one H100.", "RPBE relaxation of the crystal, with a search for lower electronic states, in the DFT code (7 atoms): 63 s on one H100.", "r²SCAN phonons and phonon-limited resistivity, in the DFT code, 2 runs (7 atoms): 9,138 to 10,447 s each on 32 vCPUs (AMD EPYC 9755).", "PBEsol phonons and phonon-limited resistivity, in the DFT code, 2 runs (7 atoms): 9,383 to 10,800 s each on 32 vCPUs (AMD EPYC 9755).", "RPBE phonons and phonon-limited resistivity, in the DFT code, 2 runs (7 atoms): 4,998 to 5,859 s each on 32 vCPUs (Intel Xeon)."]}